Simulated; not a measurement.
{"formula": "BaSrAuN", "space_group": "Cmcm", "property": "Seebeck coefficient against doping and temperature", "of": {"carriers": "electrons"}, "method": {"name": "Boltzmann equation at a constant relaxation time, on r²SCAN's bands with spin–orbit coupling and without rVV10", "program": "The DFT code and BoltzTraP2 26.3.1", "known_error": "In our tests on 18 doped crystals with gaps under 1 eV in r²SCAN, it missed 76 measured coefficients by 24 μV/K in the median, and nine in ten by under 100. Our checks add no k-points between the lines that a note describes, so a value can occasionally be off by several times what they show, above all where many bands cross near an edge, as in a supercell."}, "notes": ["The undoped values hang on the gap, and the coefficient above all on the assumption that electrons and holes have the same relaxation time.", "Each mass is that of one parabolic band with as many electrons and the same conductivity or Seebeck coefficient. Those are of the electrons alone, and count the undoped crystal's own among them.", "The values without an axis are for grains of all orientations side by side.", "While one sign of carrier conducts, the coefficient depends on how the relaxation time changes with energy, and not on its length. The second set of values has scattering in proportion to the density of states, which in doped crystals missed measurements by more, nearly always falling short, and sometimes had the wrong sign.", "Doping only moves the Fermi level in the static crystal's bands, which is crude at 10²¹ per cm³. Phonon drag and polarons are left out, and whether the crystal can be so doped or so heated isn't calculated.", "The remaining notes are on the crystal's structure and ground state.", "The ground state's two gaps alone don't show whether spin–orbit coupling has inverted the bands."], "caution": "Some of these results are doubtful; see the notes after them.", "values": {"net_doping_per_cm3": [1e+18, 1e+19, 1e+20, 1e+21], "seebeck_coefficient_microvolt_per_K": {"300 K": [-188, -251, -108, -26], "600 K": [-64, -114, -164, -49], "900 K": [-92, -102, -149, -73]}, "seebeck_coefficient_with_scattering_by_density_of_states_microvolt_per_K": {"300 K": [-274, -189, -65, -5], "600 K": [-164, -176, -139, -10], "900 K": [-165, -166, -154, -19]}, "seebeck_coefficient_by_axis_microvolt_per_K": {"a": {"300 K": [-217, -272, -123, -19], "600 K": [-131, -171, -178, -39], "900 K": [-156, -160, -172, -59]}, "b": {"300 K": [-279, -209, -34, -62], "600 K": [-80, -105, -79, -97], "900 K": [-38, -44, -73, -116]}, "c": {"300 K": [-34, -260, -125, -32], "600 K": [57, -13, -174, -61], "900 K": [-1, -17, -123, -90]}}, "conductivity_over_relaxation_time_1e18_per_ohm_m_s": {"300 K": [0.12, 0.57, 4.6, 40], "600 K": [1.3, 1.4, 4.5, 40], "900 K": [4.0, 4.1, 5.9, 39]}, "conductivity_over_relaxation_time_by_axis_1e18_per_ohm_m_s": {"a": {"300 K": [0.17, 0.87, 8.3, 75], "600 K": [2.1, 2.4, 8.5, 73], "900 K": [6.7, 7.0, 11, 70]}, "b": {"300 K": [0.094, 0.5, 2.5, 6.5], "600 K": [0.6, 0.68, 1.7, 6.9], "900 K": [1.2, 1.3, 1.6, 7.1]}, "c": {"300 K": [0.088, 0.34, 3.2, 40], "600 K": [1.3, 1.3, 3.4, 40], "900 K": [3.9, 4.0, 5.2, 40]}}, "undoped_seebeck_coefficient_microvolt_per_K": {"300 K": -19, "600 K": -57, "900 K": -91}, "undoped_seebeck_coefficient_with_scattering_by_density_of_states_microvolt_per_K": {"300 K": -223, "600 K": -162, "900 K": -165}, "undoped_seebeck_coefficient_by_axis_microvolt_per_K": {"a": {"300 K": -50, "600 K": -126, "900 K": -155}, "b": {"300 K": -206, "600 K": -76, "900 K": -37}, "c": {"300 K": 171, "600 K": 65, "900 K": 0}}, "undoped_conductivity_over_relaxation_time_1e18_per_ohm_m_s": {"300 K": 0.1, "600 K": 1.3, "900 K": 3.9}, "undoped_conductivity_over_relaxation_time_by_axis_1e18_per_ohm_m_s": {"a": {"300 K": 0.14, "600 K": 2.1, "900 K": 6.7}, "b": {"300 K": 0.067, "600 K": 0.6, "900 K": 1.2}, "c": {"300 K": 0.089, "600 K": 1.3, "900 K": 3.9}}, "undoped_carriers_of_each_sign_per_cm3": {"300 K": 9.8e+17, "600 K": 1.8e+19, "900 K": 6.8e+19}, "fermi_level_above_the_conduction_band_bottom_eV": {"300 K": [-0.06, -0.01, 0.09, 0.45], "600 K": [-0.05, -0.03, 0.06, 0.44], "900 K": [-0.01, -0.01, 0.05, 0.42]}, "conductivity_mass_in_electron_masses": {"300 K": [0.48, 0.5, 0.61, 0.7], "600 K": [0.6, 0.6, 0.64, 0.71], "900 K": [0.66, 0.66, 0.67, 0.72]}, "seebeck_mass_in_electron_masses": {"300 K": [0.71, 0.72, 0.85, 0.85], "600 K": [0.81, 0.81, 0.83, 0.83], "900 K": [0.8, 0.81, 0.8, 0.84]}, "highest_power_factor_over_relaxation_time_1e10_W_per_m_K2_s": {"300 K": 5.4, "600 K": 13, "900 K": 21}, "doping_at_that_power_factor_per_cm3": {"300 K": 8e+19, "600 K": 2e+20, "900 K": 1e+21}, "seebeck_coefficient_at_that_power_factor_microvolt_per_K": {"300 K": -121, "600 K": -134, "900 K": -73}, "with_a_coefficient_of_at_least_100_microvolt_per_K": {"highest_power_factor_over_relaxation_time_1e10_W_per_m_K2_s": {"900 K": 21}, "doping_at_that_power_factor_per_cm3": {"900 K": 4e+20}, "seebeck_coefficient_at_that_power_factor_microvolt_per_K": {"900 K": -117}}, "gap_of_these_bands_eV": 0.17}, "structure": {"cell": {"a": 3.85, "b": 19.541, "c": 5.303}, "sites": [["Ba", "4c", 0, 0.1005, 0.25], ["Sr", "4c", 0, 0.2846, 0.25], ["Au", "4c", 0, 0.457, 0.25], ["N", "4c", 0, 0.6966, 0.25]], "relaxed_in": "r²SCAN+rVV10", "starting_structure": "a calculated one, made by putting other elements into a structure from the Materials Project or the Crystallography Open Database and relaxing it with the learned potential PET-OMat"}, "ground_state": {"method": "r²SCAN+rVV10", "program": "dft", "energy_above_hull_meV_per_atom": 0, "magnetic_order": "none"}, "notes_on_the_results": {"notes": ["The undoped crystal's own electrons and holes change the coefficient by 10 μV/K or more up to 10¹⁸ per cm³ at 300 K, up to 10²⁰ at 600 K and up to 10²⁰ at 900 K, and the second set's often at heavier doping and lower temperature too. Those values hang on the gap, and on giving electrons and holes the same relaxation time. r²SCAN usually makes a gap too narrow.", "The bands have a gap of 0.17 eV, against a gap of 0.17 eV without spin–orbit coupling.", "Within 0.3 eV of their bottom, the conduction bands have minima at a point near k = (0.48, 1, 0) (2 valleys). Here k is in the reciprocal axes of the conventional cell. Valleys with a barrier of under 15 meV between them count as one. Where two bands cross, the interpolation can make the crossing look like a valley.", "The sums count the calculated bands' states within 1.2 eV of the band edges, with BoltzTraP2's limit on the Fermi function's argument (fd._FD_XMAX) set to 60. For the second set, our script finds the mean squared velocity at each energy in bins of 0.005 meV, on up to eight randomly shifted k-meshes.", "BoltzTraP2 interpolated the bands from 844 k-points that symmetry leaves distinct, and misses further points near the edges by about 1 meV. The crystal's lattice planes lie up to 9.8 Å apart, so each k-point near a band edge was put on a line of 16 across the zone, at right angles to those planes. As a check, the sums were repeated with lines of half as many, and with a Fourier series that is smoother from one line to the next, and on a coarser mesh of the interpolated bands, each time with other random shifts. That changes the given tables of Seebeck coefficients and conductivities by 1% or less, with a coefficient's size taken as at least 86 μV/K and at most 500.", "The highest power factor is sought among the dopings of 10¹⁷ to 10²¹ per cm³ that give the coefficient the carriers' own sign, and leave the Fermi level within 0.5 eV of the gap. At 900 K it is still rising at one of those limits. At 900 K its coefficient is under 100 μV/K in size, so the carriers' own conduction of heat would leave a poor thermoelectric.", "The remaining notes are on the crystal's structure and ground state.", "In r²SCAN+rVV10, a gap as narrow as this crystal's is often half the real one, or less."]}, "run_times": {"this_property": ["r²SCAN single point, 2 runs (8 atoms): 8 s (48 k-points) and 15 s (200 k-points) on 4 vCPUs (AMD EPYC).", "r²SCAN single point with band energies, 4 runs (8 atoms, 120 k-points): from 12 s (bands at 27 k-points) to 23 s (bands at 124 k-points) on 4 vCPUs (AMD EPYC), summing to 63 s.", "r²SCAN+SOC single point with band energies, 3 runs (8 atoms, 144 k-points): from 19 s (bands at 51 k-points) to 28 s (bands at 116 k-points) on 16 vCPUs (AMD EPYC), summing to 74 s.", "r²SCAN+SOC single point with band energies, 3 runs (8 atoms, 144 k-points): from 2.2 min (bands at 206 k-points) to 5.0 min (bands at 207 k-points) on 4 vCPUs (Intel Xeon), summing to 9.5 min.", "BoltzTraP2, band interpolation and Boltzmann transport, 4 runs (8 atoms, 10 bands): from 15 s (456 irreducible k-points) to 50 s (844 irreducible k-points) on 4 vCPUs (AMD EPYC), summing to 1.8 min.", "BoltzTraP2, band interpolation and search for valleys (8 atoms, 10 bands, 230 irreducible k-points): 4 s on 4 vCPUs (AMD EPYC).", "Together these used 71 vCPU-minutes."]}}